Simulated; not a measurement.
{"formula": "InAlO2", "space_group": "R-3m", "property": "Bader charges", "method": {"name": "r²SCAN, with Bader's analysis of the density", "program": "our DFT code", "known_error": "In our tests on over 100 crystals, our DFT code's and VASP's mean charges of an element differed by 0.01 e in the median, and by about 0.3 e at most, in perchlorates, where our DFT code's match a calculation with all the electrons."}, "notes": ["A Bader charge is not an oxidation state: in a salt it's usually smaller, and in an alloy it also counts how the atoms share the space.", "Our own script averages the atoms' charges, and gives any maximum of the density on a bond between two like atoms of a non-metal or metalloid to those atoms.", "Electrons between the atoms, as in an electride, count as an atom's unless the density has a maximum there."], "caution": "The crystal's structure or ground state is in some doubt; see the notes after the results.", "values": {"mean_charges_e": {"In": 0.67, "Al": 2.58, "O": -1.62}, "mean_basin_volumes_Å3": {"In": 18.0, "Al": 3.3, "O": 12.8}}, "structure": {"cell": {"a": 2.897, "c": 19.326}, "sites": [["In", "3a", 0, 0, 0], ["Al", "3b", 0, 0, 0.5], ["O", "6c", 0, 0, 0.117]], "relaxed_in": "r²SCAN", "starting_structure": "a calculated one from the Alexandria database"}, "ground_state": {"method": "r²SCAN", "program": "our DFT code", "energy_above_hull_meV_per_atom": 66, "magnetic_order": "none"}, "notes_on_the_results": {"notes": ["The remaining notes are on the crystal's structure and ground state.", "The ground state's bands, in r²SCAN, touch or overlap only slightly, and that functional can close a real gap."]}, "run_times": {"this_property": ["Our DFT code, r²SCAN single point with Bader charges (4 atoms, 1,024 k-points): 5 s on 4 vCPUs (AMD EPYC)."]}}